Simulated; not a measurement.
{"formula": "Tl2UPuS4", "space_group": "P2/m", "property": "Bader charges", "method": {"name": "r²SCAN+rVV10, with Bader's analysis of the density", "program": "our DFT code", "known_error": "In our tests on over 100 crystals, our DFT code's and VASP's mean charges of an element differed by 0.01 e in the median, and by about 0.3 e at most, in perchlorates, where our DFT code's match a calculation with all the electrons."}, "notes": ["A Bader charge is not an oxidation state: in a salt it's usually smaller, and in an alloy it also counts how the atoms share the space.", "Our own script averages the atoms' charges, and gives any maximum of the density on a bond between two like atoms of a non-metal or metalloid to those atoms.", "Electrons between the atoms, as in an electride, count as an atom's unless the density has a maximum there.", "The values leave out spin–orbit coupling.", "The remaining notes are on the crystal's structure and ground state.", "A partly filled 5f shell has several states in r²SCAN, and a calculation can end in one that is up to 0.1 eV per atom above the lowest, with another gap and another ranking of the magnetic orders.", "The ground state's moments on uranium and plutonium are the spins alone, without the orbital moments that spin–orbit coupling brings. The real moments on uranium and plutonium, and their order, may be quite different, or they may vanish.", "r²SCAN+rVV10 can give a metal moments that are too large, or that the real one lacks, and can choose the wrong order."], "caution": "The crystal's structure or ground state is in some doubt; see the notes after the results.", "structure": {"cell": {"a": 7.098, "b": 4.078, "c": 7.816, "beta": 107.74}, "sites": [["Tl", "1a", 0, 0, 0], ["Tl", "1e", 0.5, 0.5, 0], ["U", "1f", 0, 0.5, 0.5], ["Pu", "1g", 0.5, 0, 0.5], ["S", "2m", 0.2317, 0, 0.7031], ["S", "2n", 0.2635, 0.5, 0.2973]], "relaxed_in": "r²SCAN+rVV10", "starting_structure": "a calculated one from the Alexandria database"}, "values": {"mean_charges_e": {"Tl": 0.59, "U": 1.96, "Pu": 1.74, "S": -1.22}, "mean_basin_volumes_Å3": {"Tl": 30.3, "U": 20.9, "Pu": 20.8, "S": 28.3}}, "ground_state": {"method": "r²SCAN+rVV10", "program": "our DFT code", "energy_above_hull_meV_per_atom": 32, "magnetic_order": "antiferromagnetic", "kind_of_order_is_decided_in_this_method": false}, "notes_on_the_results": {"notes": ["The remaining notes are on the crystal's structure and ground state.", "The magnetic order is undecided, since the lowest states are too close to rank with confidence.", "r²SCAN puts the filled 5f levels of uranium and plutonium too high and the empty ones too low, which can close a gap.", "Spin–orbit coupling takes the ground state's density of states at the Fermi level from 0.32 to 0.18 per eV per atom."]}, "run_times": {"this_property": ["Our DFT code, r²SCAN+rVV10 single point with Bader charges (16 atoms, 224 k-points, spin-polarised): 10 min on 16 vCPUs (Intel Xeon)."]}}